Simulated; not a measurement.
{"formula": "Ga7AlAs8", "space_group": "F-43m", "property": "a dopant's or impurity's charge states, levels and formation energy", "of": {"defect": "Sn on Al's site"}, "series": ["Guests on Al's site in Ga7AlAs8 (F-43m)", "Sn on Al's site in different crystals"], "results": {"r²SCAN": {"method": {"name": "r²SCAN supercell at one k-point, searched from several starting structures in PBEsol, corrected for its size, and set against HSE06's band edges, with the energies of the states that are stable or nearly so from a larger supercell of 128 atoms at four k-points", "program": "VASP 6.6.1 for the supercells and the alignment of the band edges, and our DFT code for the host's permittivities, gap in HSE06 and competing phases, with our own scripts for the search, the relaxations and the size correction", "known_error": "As it's run here, 16 levels of single donors were 0.12 eV from measured ones on average, or 39% of their mean depth. It gave no value for 4 more, which may be the harder ones. The tests of the method as it's run here weren't blind: the calculation, and our rules for which values count, were refined after results on those cases had been seen, though nothing was fitted to them. With earlier builds and no larger supercell, a blind test missed our pass mark on 20 donors, whose depths were 0.15 eV from measured ones on average (75% of the mean depth). Formation energies were checked only for 8 interstitial 3d metals in Si, and were 0.43 eV (16%) from measured ones on average, and mostly too low.", "formation_energies": "They are VASP's, all lowered by 0.01 eV, which is our DFT code's difference from it on single points at a charge of +1, each with its own elements. That is because VASP's PAW files here are lighter."}, "values": {"host_band_gap_in_HSE06_eV": 1.48, "stable_charges": [1, 0], "transition_levels": [{"charges": "+1/0", "rests_on": "a hydrogen-like model with r²SCAN's band mass", "above_valence_band_eV": 1.48, "below_conduction_band_eV": 0.01, "kind": "shallow donor"}], "formation_energy_with_fermi_level_at_valence_band_top_eV": {"+1": -0.5, "0": 0.97, "-1": 3.17}, "formation_energy_with_fermi_level_in_mid_gap_eV": 0.24, "growth_for_these_energies": {"favours_the_defect": "most", "chemical_potentials_from_elements_at_0_K_eV": {"Sn": 0.0, "Al": -1.1}, "in_equilibrium_with": ["solid SnAs (structure by analogy)", "solid AlAs from the Materials Project"]}}, "bader_charges": {"method": "Bader's partition of r²SCAN's density in our DFT code, on VASP's structures and spins, in units of e. They are usually much smaller than formal charges.", "by_the_cell's_charge": {"+1": {"guest": 0.85, "atom_that_it_replaces": 2.1, "nearest_neighbours": [{"element": "As", "count": 4, "mean_charge": -0.73, "in_the_perfect_crystal": -1.11}]}}}, "second_code": {"method": "Our DFT code repeated the stable states in r²SCAN as single points on VASP's structures and spins, with its own PAW files and its own energies of the elements. It then searched each for a lower electronic state, with the spin free and the atoms held. The structures, the band edges, any change in a larger supercell and any hydrogen-like estimate are taken from the first calculation, so those aren't checked.", "formation_energy_from_the_elements_in_mid_gap": {"VASP_eV": 1.35, "dft_eV": 1.34, "difference_as_percent": -1.0}, "search_by_charge": {"+1": "It found no state more than 0.05 eV lower."}}}, "HSE06": {"method": {"name": "HSE06 supercell at one k-point, with the atoms relaxed from where r²SCAN left them after a search in PBEsol, and corrected for its size, with r²SCAN's changes of energy in a larger supercell of 128 atoms at four k-points", "program": "Our DFT code, after the semilocal runs in VASP 6.6.1, with our own scripts for the search, the relaxations and the size correction", "known_error": "As it's run here, 19 levels of single donors were 0.10 eV from measured ones on average, or 32% of their mean depth. It gave no value for 1 more, which may be the harder ones. The tests of the method as it's run here weren't blind: the calculation, and our rules for which values count, were refined after results on those cases had been seen, though nothing was fitted to them. With an earlier build of VASP, no larger supercell and the atoms held, a blind test missed our pass mark on 20 donors, whose depths were 0.13 eV from measured ones on average (59% of the mean depth)."}, "values": {"host_band_gap_eV": 1.48, "stable_charges": [1, 0], "transition_levels": [{"charges": "+1/0", "rests_on": "a hydrogen-like model with r²SCAN's band mass", "above_valence_band_eV": 1.48, "below_conduction_band_eV": 0.0, "kind": "shallow donor"}]}}, "DD-RSH-CAM": {"method": {"name": "DD-RSH-CAM supercell at one k-point, with the atoms relaxed from where r²SCAN left them after a search in PBEsol, and corrected for its size, with r²SCAN's changes of energy in a larger supercell of 128 atoms at four k-points", "program": "Our DFT code, after the semilocal runs in VASP 6.6.1, with our own scripts for the search, the relaxations and the size correction", "known_error": "As it's run here, 20 levels of single donors were 0.15 eV from measured ones on average, or 50% of their mean depth, and mostly too deep. The tests of the method as it's run here weren't blind: the calculation, and our rules for which values count, were refined after results on those cases had been seen, though nothing was fitted to them. With an earlier build of VASP, no larger supercell and the atoms held, a blind test missed our pass mark on 17 donors, whose depths were 0.19 eV from measured ones on average (79% of the mean depth)."}, "values": {"host_band_gap_eV": 1.71, "stable_charges": [1, 0], "transition_levels": [{"charges": "+1/0", "rests_on": "a hydrogen-like model with r²SCAN's band mass", "above_valence_band_eV": 1.71, "below_conduction_band_eV": 0.0, "kind": "shallow donor"}]}}}, "agreement": "The functionals r²SCAN, HSE06 and DD-RSH-CAM agree that this defect can turn positive (a donor level), and that it is stable at a charge of +1 and 0. A level counts here however deep it is, and needn't dope the crystal. The one level that can be compared is (+1/0): r²SCAN, HSE06 and DD-RSH-CAM make it shallow by the same hydrogen-like model, and differ by under 1% of the gap. These results aren't independent: the hybrids start from r²SCAN's structures and spins, or from each other's, and try no other charge, and r²SCAN takes HSE06's band edges.", "formation_energy_from_the_elements_in_mid_gap": {"about": "The guest comes from its element at 0 K, and any atom that it replaces returns to its own, so no compound limits their chemical potentials. The Fermi level is in the middle of HSE06's gap, and each method has its own lowest charge there. The elements have r²SCAN's structures and magnetic orders in each method, but for weak moments and moves worth under 0.05 eV, and any change that r²SCAN found in a larger supercell is added in each. Unless it's noted otherwise, the r²SCAN and rev-vdW-DF2 values are VASP's, shifted by our DFT code's difference from it on single points in r²SCAN. The HSE06 value comes from the same code and supercells as its levels, with no dispersion forces. The rev-vdW-DF2 value comes from single points in VASP on r²SCAN's structures and spins, at each charge within 0.5 eV of the lowest in r²SCAN. HSE06's and rev-vdW-DF2's formation energies haven't been checked against measurements.", "r²SCAN": {"program": "VASP, shifted towards our DFT code", "charge": 1, "energy_eV": 1.34}, "HSE06": {"program": "our DFT code", "charge": 1, "energy_eV": 1.31, "by_charge_with_fermi_level_at_valence_band_top_eV": {"+1": 0.56}}, "rev-vdW-DF2": {"program": "VASP, shifted towards our DFT code", "charge": 1, "energy_eV": 1.29}, "agreement": {"on_the_sign": "they agree", "spread_eV": 0.05, "spread_as_percent_of_the_mean_size": 4}}, "explaining_quantities": {"about": "These are for the first supercell, and the charges that came out stable, except those whose energy is only an estimate. Each functional relaxes from the last one's structure, and stops once it's predicted to gain under 8 meV more (16 in r²SCAN, after its first step), so distances may be a few hundredths of an Å off its own minimum, or still the last one's. One k-point can split bonds that should be equal, by as much as 6% for a soft centre in a narrow gap, and so a splitting of that size doesn't show a real distortion. A guest's move off its site may be false too. Orbitals are Kohn–Sham ones at the supercell's one k-point, which misses the band edges, and count from that functional's own valence-band top with no correction for the cell's charge, so they aren't transition levels. The nearest atoms needn't all be bonded.", "host_band_edges_on_r²SCAN's_structure_with_the_mean_potentials_aligned": {"r²SCAN": {"valence_band_top_eV": 0.0, "conduction_band_bottom_eV": 1.06}, "HSE06": {"valence_band_top_eV": -0.17, "conduction_band_bottom_eV": 1.31}}, "host_static_permittivity_in_r²SCAN_principal_values": [13.1, 13.1, 13.1], "r²SCAN": {"moments_and_shares": "within VASP's atomic spheres", "nearest_atoms_of_the_replaced_atom_Å": {"As": [2.45, 2.45, 2.45, 2.45]}, "by_charge": {"+1": {"no_atom_moved_in_this_functional": true, "nearest_atoms_Å": {"As": [2.59, 2.6, 2.6, 2.6]}, "guest_off_its_site_Å": 0.03, "largest_move_of_a_host_atom_Å": 0.18, "the_cell's_moment_μB": 0, "highest_filled_orbital": {"eV": -0.25, "percent_on_the_guest": 1}, "lowest_empty_orbital": {"eV": 1.47, "percent_on_the_guest": 4}}}}, "HSE06": {"moments_and_shares": "Hirshfeld's and Voronoi's, in our DFT code", "nearest_atoms_of_the_replaced_atom_Å": {"As": [2.45, 2.45, 2.45, 2.45]}, "by_charge": {"+1": {"nearest_atoms_Å": {"As": [2.58, 2.58, 2.58, 2.58]}, "guest_off_its_site_Å": 0.02, "largest_move_of_a_host_atom_Å": 0.15, "the_cell's_moment_μB": 0, "highest_filled_orbital": {"eV": -0.27, "percent_on_the_guest": 1}, "lowest_empty_orbital": {"eV": 1.89, "percent_on_the_guest": 3}}}}, "DD-RSH-CAM": {"moments_and_shares": "Hirshfeld's and Voronoi's, in our DFT code", "nearest_atoms_of_the_replaced_atom_Å": {"As": [2.44, 2.44, 2.44, 2.44]}, "by_charge": {"+1": {"no_atom_moved_in_this_functional": true, "nearest_atoms_Å": {"As": [2.58, 2.59, 2.59, 2.6]}, "guest_off_its_site_Å": 0.03, "largest_move_of_a_host_atom_Å": 0.18, "the_cell's_moment_μB": 0, "highest_filled_orbital": {"eV": -0.27, "percent_on_the_guest": 1}, "lowest_empty_orbital": {"eV": 2.0, "percent_on_the_guest": 4}}}}}, "structure": {"host": {"relaxed_in": "r²SCAN", "relaxed_by": "our DFT code", "cell": {"a": 11.34}, "sites": [["Ga", "4a", 0, 0, 0], ["Ga", "24g", 0.0002, 0.25, 0.25], ["Al", "4b", 0.5, 0.5, 0.5], ["As", "16e", 0.3751, 0.3751, 0.3751], ["As", "16e", 0.875, 0.875, 0.875]], "starting_structure": "an ordered model of a disordered alloy, made by putting other elements into a structure from the Materials Project or the Crystallography Open Database and relaxing it with the learned potential PET-OMat"}, "defect_in_r²SCAN": {"supercell_vectors_Å": [[0.0, 11.34, 0.0], [-11.34, 0.0, 0.0], [0.0, 0.0, 11.34]], "the_16_nearest_atoms_from_the_guest_by_charge_Å": {"+1": [["As", -1.51, 1.47, 1.51], ["As", -1.51, -1.51, -1.48], ["As", 1.48, -1.52, 1.51], ["As", 1.51, 1.5, -1.51], ["Ga", 0.01, 2.85, 2.87], ["Ga", -2.87, 2.85, -0.01], ["Ga", -2.87, 0.01, -2.86], ["Ga", 2.86, 0.01, 2.87], ["Ga", -0.03, 2.86, -2.87], ["Ga", 2.87, 2.86, 0.03], ["Ga", 0.01, -2.88, -2.86], ["Ga", 2.87, -0.03, -2.87], ["Ga", 2.86, -2.88, -0.01], ["Ga", -2.88, -0.04, 2.88], ["Ga", -2.88, -2.88, 0.04], ["Ga", -0.04, -2.88, 2.88]]}}}, "notes": {"on all the methods": ["Charges from +1 to −1 were calculated, in a supercell of 64 atoms whose images lie 11.3 Å apart. There, at one mean-value k-point, away from Γ, VASP relaxed 16 defect structures with PBEsol, and then, with r²SCAN, the best at each charge that the defect held. A relaxation stops, often at its first step in the second functional, once it is predicted to gain under 4 meV more in the first or 8 meV in the second (16 after its first step), and that gain is counted. One that runs out of steps may have up to 50 meV left. The size correction (after Kumagai and Oba) uses a static permittivity of 13.1. Of the structures in PBEsol, 4 began from random distortions, at a charge of +1. Where PBEsol left other forms near the best there, the lowest few were relaxed in r²SCAN too. Last, one in PBEsol began from the best structure of a nearby charge. That stage found no clearly lower state that is counted.", "Only the nearest neighbours are listed, so longer bonds may be left out.", "Every value leaves out spin–orbit coupling, which in r²SCAN narrows the host's gap by 0.10 eV (10%).", "The host was relaxed with its symmetry kept. On a coarser k-mesh that both codes took, VASP's gap with the supercell's PAW files differs from our DFT code's in HSE06 by −0.015 eV (−1.0%), and in DD-RSH-CAM by −0.066 eV (−3.8%). The conduction-band bottom is set by our DFT code's gap, so depths below it from VASP's cells would change by as much against VASP's own.", "DD-RSH-CAM's share of exact exchange comes from the electronic permittivity in r²SCAN, and wasn't made self-consistent. Fitted to the screening in the random-phase approximation on r²SCAN's bands, its inverse range is 1.20 Å⁻¹.", "The search can still miss a lower structure. In 91 settled defects of a random sample, twelve further random starting structures at each charge that they held lowered the least energy at some Fermi level by over 0.1 eV in 11, in r²SCAN's first supercell. The median of those falls was 0.4 eV (17% of the gap), and the largest 1.9 eV. Counting unstable charges too, 27 of 424 states fell by over 0.1 eV. This record's values include no such further random structures.", "To scale any error here, 0.1 eV is 6.7% of this crystal's gap in HSE06. The tests and other runs of ours that the methods' notes cite mostly used earlier builds of the programs."], "on r²SCAN": ["Aligned by the mean electrostatic potential, HSE06's valence-band top lies 0.17 eV below r²SCAN's, and its conduction-band bottom 0.25 eV above r²SCAN's, whose gap is 1.06 eV with the supercell's settings. Unless it is said below, a deep level stays put while those edges move, so its depth changes by that edge's shift.", "With r²SCAN, VASP also relaxed the states that are stable or nearly so in a larger supercell, of 128 atoms whose images lie 16.0 Å apart, and corrected them likewise. That changed their energies by −0.02 eV at +1. In that cell they and the perfect crystal were last relaxed with four k-points in place of one, which by itself changed their energies by up to 0.01 eV. The results include those changes, while the structures are the first cell's. Any other charge takes the change of the nearest one that was repeated. Counting from the valence-band top, the first cell alone gave (+1/0) shallow, under 0.01 eV from the conduction-band bottom by a hydrogen-like model.", "The level (+1/0) is shallow: no deeper state of its electron was found by a search that began in PBEsol, and a hydrogen-like model with a calculated band mass of 0.082 free-electron masses binds it by under 0.01 eV. No negative state was found to be stable in the gap (though the crossing (+1/−1) lies only 0.35 eV inside the conduction band).", "At a charge of +1, it has 4 As at 2.60 Å, where Al had 4 As at 2.45 Å.", "At a charge of −1 it or the atoms near it can rearrange, but the best such structure that was found misses being stable by 0.72 eV where it comes nearest: it has 3 As at 2.61 Å and 3 Ga at 3.12 Å, where Al had 4 As at 2.45 Å (of which 1 As is now 3.50 Å away), and lies 1.3 Å off the site.", "These energies put the crystal 2 meV per atom above its competing phases of other formulas, which is within the functional's error, so it is taken as level with them, which narrows the chemical potentials' range or fixes them.", "With the Fermi level less than 0.50 eV above the valence-band top its energy is below zero, so it would form until it had pushed the Fermi level back.", "The chemical potentials rest on energies at 0 K in r²SCAN, by our DFT code, of the elements, the host and any competing phases, each relaxed within its symmetry and searched for lower magnetic states in small cells. Those phases were picked from lists of known and predicted crystals by earlier calculations and learned potentials' estimates, so one may have been missed. Unmeasured cells that seem to be only the host with a little of the guest weren't counted.", "The formation energy depends only on the difference between the two chemical potentials, and other pairs may give the same."], "on HSE06": ["Our DFT code then relaxed the perfect cell and three of the defect's structures in HSE06, on the same lattice. The perfect cell's atoms hardly moved. The valence-band top and the gap of 1.48 eV are HSE06's by our DFT code for the crystal's own cell, whose atoms were relaxed likewise, but on a k-mesh and with its symmetry kept. That hardly changed the gap.", "At each structure's end our DFT code searched for a lower electronic state, with the net spin free. The atoms were held in that search, so it can miss a state that is lower only once they have moved. For the states that count it found none more than 0.03 eV lower.", "With r²SCAN, VASP also relaxed the states that are stable or nearly so in a larger supercell, of 128 atoms whose images lie 16.0 Å apart, and corrected them likewise. That changed their energies by −0.02 eV at +1. In that cell they and the perfect crystal were last relaxed with four k-points in place of one, which by itself changed their energies by up to 0.01 eV. HSE06 wasn't run in that cell, and its energies at those charges are given the same changes. Any other charge takes the change of the nearest one that was repeated.", "As the Fermi level rises through the gap, the defect's charge goes from +1 to 0. (+1/0) is shallow: no deeper state of its electron was found, and a hydrogen-like model with a calculated band mass of 0.082 free-electron masses binds it by under 0.01 eV. No negative state was found to be stable in the gap (though the crossing (+1/−1) lies only 0.40 eV inside the conduction band).", "Counting from the valence-band top, the study from r²SCAN's energies, in the same gap, has (+1/0) shallow, under 0.01 eV from the conduction-band bottom by a hydrogen-like model.", "At a charge of +1, it has 4 As at 2.58 Å, where Al had 4 As at 2.45 Å.", "In HSE06 some of the charge is in a band at a charge of 0, so that state is left out.", "The defect's own relaxation in HSE06 gained 0.00 eV at +1 and 0.02 eV at −1.", "These further numbers aren't settled. A state at a charge of 0 isn't counted, since some of the charge is in a band. If it is counted, then by HSE06's own states, at +1, 0 and −1, (+1/0) lies 0.21 eV inside the conduction band. The energy of so spread an electron depends on the cell. At its one k-point, the perfect crystal's lowest empty level lies 0.50 eV above the conduction-band bottom, and the electron gains up to 0.09 eV by exchange with itself.", "A shallow level's depth isn't the hybrid's own, since the model takes the mass and permittivity that the study in r²SCAN used."], "on DD-RSH-CAM": ["Our DFT code then relaxed the perfect cell and three of the defect's structures in DD-RSH-CAM, on the same lattice. The perfect cell's atoms moved by up to 0.01 Å, which gained 0.00 eV, and the defect's structures were given the same moves beforehand. The valence-band top and the gap of 1.71 eV are DD-RSH-CAM's by our DFT code for the crystal's own cell, whose atoms were relaxed likewise, but on a k-mesh and with its symmetry kept. That hardly changed the gap. DD-RSH-CAM's share of exact exchange falls from 100% at short range to 9% at long range, which is the inverse of the crystal's electronic permittivity, and is half way between at 0.4 Å.", "At each structure's end our DFT code searched for a lower electronic state, with the net spin free. The atoms were held in that search, so it can miss a state that is lower only once they have moved. For the states that count it found none more than 0.03 eV lower.", "With r²SCAN, VASP also relaxed the states that are stable or nearly so in a larger supercell, of 128 atoms whose images lie 16.0 Å apart, and corrected them likewise. That changed their energies by −0.02 eV at +1. In that cell they and the perfect crystal were last relaxed with four k-points in place of one, which by itself changed their energies by up to 0.01 eV. DD-RSH-CAM wasn't run in that cell, and its energies at those charges are given the same changes. Any other charge takes the change of the nearest one that was repeated.", "As the Fermi level rises through the gap, the defect's charge goes from +1 to 0. (+1/0) is shallow: no deeper state of its electron was found, and a hydrogen-like model with a calculated band mass of 0.082 free-electron masses binds it by under 0.01 eV. No negative state was found to be stable in the gap (though the crossing (+1/−1) lies only 0.18 eV inside the conduction band).", "Counting from the valence-band top, the study from r²SCAN's energies, in HSE06's gap of 1.5 eV, has (+1/0) shallow, under 0.01 eV from the conduction-band bottom by a hydrogen-like model.", "At a charge of +1, it has 4 As at 2.59 Å, where Al had 4 As at 2.44 Å.", "At a charge of −1 it can rearrange, but the best such structure that was found misses being stable by 0.36 eV where it comes nearest: it has 3 As at 2.60 Å and 3 Ga at 3.12 Å, where Al had 4 As at 2.44 Å (of which 1 As is now 3.40 Å away), and lies 1.3 Å off the site.", "The defect's own relaxation in DD-RSH-CAM gained 0.00 eV at +1, 0.00 eV at 0 and 0.03 eV at −1.", "A shallow level's depth isn't the hybrid's own, since the model takes the mass and permittivity that the study in r²SCAN used."]}, "run_times": ["HSE06 single point, with a search for lower states, in our DFT code (64 atoms): 180 s on 8 vCPUs (AMD EPYC).", "HSE06 relaxation, with a search for lower states, in our DFT code, 4 runs (64 atoms): 117 to 773 s each on 8 vCPUs (AMD EPYC, Intel Xeon).", "HSE06 band edges of the host in our DFT code, 2 runs (16 atoms): 17 to 40 s each on 16 vCPUs (AMD EPYC, Intel Xeon).", "HSE06 relaxation of the host's own cell in our DFT code (16 atoms): 37 s on 16 vCPUs (Intel Xeon).", "DD-RSH-CAM single point, with a search for lower states, in our DFT code (64 atoms): 259 s on 8 vCPUs (AMD EPYC).", "DD-RSH-CAM relaxation, with a search for lower states, in our DFT code, 4 runs (64 atoms): 169 to 788 s each on 8 vCPUs (AMD EPYC, Intel Xeon).", "DD-RSH-CAM band edges of the host in our DFT code (16 atoms): 20 s on 16 vCPUs (AMD EPYC).", "DD-RSH-CAM relaxation of the host's own cell in our DFT code (16 atoms): 61 s on 8 vCPUs (AMD EPYC).", "DD-RSH-CAM band edges of the host in our DFT code (16 atoms): 48 s on 8 vCPUs (AMD EPYC).", "HSE06 single point of a reference in our DFT code, 2 runs (1 to 2 atoms): 11 to 12 s each on 8 vCPUs (AMD EPYC).", "r²SCAN single point, with a search for lower states, in our DFT code, 2 runs (64 atoms): 50 to 52 s each on 8 vCPUs (AMD EPYC).", "r²SCAN single point of a reference in our DFT code, 2 runs (1 to 2 atoms): 2 to 3 s each on 8 vCPUs (AMD EPYC)."]}